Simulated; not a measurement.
{"formula": "PtSiSb", "space_group": "Pbca", "property": "point defect", "of": {"defect": "Se on Sb's site"}, "method": {"name": "DD-RSH-CAM supercell at one k-point, with the atoms held where r²SCAN left them after a search in PBEsol, and corrected for its size", "program": "VASP 6.6.1, with our DFT code for the band gap and the permittivities, and pydefect 0.10.1 for the correction", "known_error": "Seventeen donors' levels were 0.19 eV from measured ones on average, but the six deeper than 0.1 eV were 0.4 off and the worst 1.7."}, "notes": ["Only the nearest neighbours are listed, so longer bonds may be left out.", "A shallow level's depth isn't the hybrid's own, since the model takes its mass and permittivity from the study in r²SCAN."], "caution": "Some of these results are doubtful; see the notes after them.", "structure": {"cell": {"a": 6.358, "b": 6.375, "c": 11.552}, "sites": [["Pt", "8c", 0.0114, 0.1188, 0.1064], ["Si", "8c", 0.1449, 0.7344, 0.5739], ["Sb", "8c", 0.1161, 0.0066, 0.3271]], "relaxed_in": "r²SCAN", "starting_structure": "a measured one from the Crystallography Open Database"}, "values": {"host_band_gap_eV": 0.16, "stable_charges": [1, 0], "transition_levels": [{"charges": "+1/0", "above_valence_band_eV": 0.16, "below_conduction_band_eV": 0.0, "kind": "shallow donor"}]}, "ground_state": {"method": "r²SCAN", "program": "our DFT code", "energy_above_hull_meV_per_atom": 0, "magnetic_order": "none"}, "notes_on_the_results": {"notes": ["Those differ slightly, which adds to the error of any difference between the runs, and can by itself fail a check.", "Charges from +1 to −1 were calculated, in a supercell of 96 atoms whose images lie 12.8 Å apart. There, at one mean-value k-point, away from Γ, VASP relaxed ten defect structures with PBEsol, and then, with r²SCAN, the best at each charge that the defect held. A relaxation stops, often at its first step in the second functional, once it is predicted to gain under 4 meV more in the first or 8 meV in the second, and that gain is counted. One that runs out of steps may have up to 50 meV left. The size correction (after Kumagai and Oba) uses a static permittivity of 27 to 30 by axis, from our DFT code's perturbation theory with r²SCAN. That functional gives this crystal a direct gap of only 0.39 eV, so the permittivity is a rough one, from a coarse k-mesh that avoids the points of high symmetry.", "VASP then ran DD-RSH-CAM on three of the defect's structures and on the perfect cell, with the atoms held. Those are the states that were stable in r²SCAN or might become so, and the hybrid hasn't tested any other charge. The valence-band top is the perfect cell's highest level, moved by r²SCAN's step from its k-point to the true top, and the gap of 0.2 eV is DD-RSH-CAM's by our DFT code. These values leave out spin–orbit coupling, which widens the ground state's gap by 0.02 eV. DD-RSH-CAM's share of exact exchange falls from 100% at short range to 4% at long range, which is the inverse of the crystal's electronic permittivity, and is half way between at 0.4 Å. Where a band edge is made of d levels whose shell isn't full, DD-RSH-CAM's gap can be far too wide: by 1 to 3 eV in the monoxides from MnO to NiO (Liu et al., 2020, J. Phys.: Condens. Matter 32, 015502). In our tests it is 0.7 eV too wide in TiO₂, whose shell is empty, and in LiCoO₂, whose cobalt has no moment, it is 6.5 eV where HSE06 gives 4.2.", "As the Fermi level rises through the gap, the defect's charge goes from +1 to 0. (+1/0) is shallow: no deeper state of its electron was found, and a hydrogen-like model with a calculated band mass of 0.51 free-electron masses binds it by under 0.01 eV. No negative state was found to be stable in the gap (though the crossing (+1/−1) lies only 0.06 eV inside the conduction band).", "Counting from the valence-band top, the study from r²SCAN's energies, in HSE06's gap of 0.4 eV, has (+1/0) shallow, under 0.01 eV from the conduction-band bottom by a hydrogen-like model.", "At a charge of +1, it has 1 Si at 2.51 Å and 3 Pt at 2.66 to 2.71 Å, where Sb had 1 Si at 2.61 Å and 3 Pt at 2.72 Å.", "This method can miss carriers that trap themselves on low-spin Co in its oxides, so it may miss one on Pt here, and a shallow level may in truth be deep. At a charge of −1 the extra electrons spread widely from each of the search's usual starting structures that settled in PBEsol, whose conduction band lies too low. So four distorted starting structures were relaxed again at a k-point where that band lies 0.26 eV higher. None gave a settled structure with those electrons localised in the gap. A DX centre isn't ruled out.", "The remaining notes are on the crystal's structure and ground state.", "The ground state's band edges weren't searched for again with spin–orbit coupling, so its gap with that may be too wide.", "Without spin–orbit coupling, a narrow gap in r²SCAN of a compound of Sb, Te, Hg or Tl can be too wide as well as too narrow."]}, "run_times": {"this_property": ["Our DFT code, r²SCAN DFPT permittivity and Born charges with their ground state (24 atoms, 90 k-points, further k-points of its own for the field's response): 2.4 min on 16 vCPUs (AMD EPYC).", "Our DFT code, RPA@r²SCAN dielectric matrix at one q-point with its ground state (24 atoms, 2 k-points, 1,953 empty bands, 150 eV screening cutoff): 99 s on 16 vCPUs (AMD EPYC).", "Our DFT code, DD-RSH-CAM single point (24 atoms, 54 k-points): 4.2 min on 32 vCPUs (AMD EPYC).", "Our DFT code, DD-RSH-CAM's screened stand-in single point with band energies, 3 runs (24 atoms, 54 k-points): from 7.7 min (bands at 8 k-points) to 15 min (bands at 14 k-points) on 32 vCPUs, summing to 34 min.", "Our DFT code, r²SCAN single point (24 atoms, 18 k-points): 10 s on 4 vCPUs (AMD EPYC).", "Our DFT code, HSE06 single point with band energies, 3 runs (24 atoms, 54 k-points): from 5.7 min (bands at 14 k-points) to 9.5 min (bands at 15 k-points) on 32 vCPUs (AMD EPYC), summing to 22 min.", "Our DFT code, r²SCAN single point with band energies (24 atoms, 75 k-points, bands at 4 k-points): 38 s on 4 vCPUs (AMD EPYC).", "Our DFT code, r²SCAN DFPT permittivity and Born charges with their ground state (24 atoms, 18 k-points): 25 min on 4 vCPUs (AMD EPYC).", "Our DFT code, r²SCAN DFPT Γ-point phonons with their ground state (24 atoms, 18 k-points): 31 min on 16 vCPUs (AMD EPYC).", "pydefect, finite-size charge corrections, 12 runs: 2 to 4 s each on 4 vCPUs, summing to 29 s.", "Its runs, timed or not, include those on the perfect crystal, and the semilocal search for the defect's structures."]}}